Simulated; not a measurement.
{"formula": "C12H9NO4S2", "space_group": "P-1", "property": "refractive index and optical absorption", "method": {"name": "r²SCAN+rVV10 by independent particles, moved to HSE06's gap, without excitons, local fields, phonons or spin–orbit coupling", "program": "dft", "known_error": "In our tests on three crystals of molecules or rare-gas atoms the refractive index was 6 to 9% too high, partly because their relaxed cells are denser than the measured ones."}, "notes": ["Local fields, which are strong in a molecule or a molecular ion, would lower the index most along its bonds, and can halve the birefringence, though they hardly changed a carbonate's.", "The onsets rest on HSE06's gap, which is too narrow in such crystals, and leave out excitons, which lower a real edge and so take back much of that error, or reverse it. In our two tests, that gap lay 0.3 and 0.4 eV above the measured edge of absorption.", "Coordinates of k are in the reciprocal axes of the conventional cell.", "The remaining notes are on the crystal's structure and ground state.", "In a crystal of molecules, the gap in r²SCAN+rVV10 was typically 35 to 45% narrower than by G₀W₀ in our tests."], "values": {"refractive_index_at_long_wavelengths": 1.81, "electronic_permittivity": 3.26, "refractive_index_at_589_nm": 1.85, "refractive_index_at_589_nm_by_polarisation": {"at 46° from c": 1.71, "at 45° from a": 1.9, "at 7° from b": 1.94}, "birefringence_at_long_wavelengths": 0.202, "birefringence_at_589_nm": 0.229, "abbe_number": 23, "onset_of_direct_absorption_at_1_per_μm_eV": 4.7, "onset_above_band_gap_eV": 0.14, "onset_of_direct_absorption_at_10_per_μm_eV": 4.79, "direct_absorption_at_589_nm_per_μm": 0, "efficiency_of_an_ideal_solar_cell_0.5_μm_thick_by_direct_absorption_percent": 0.0}, "structure": {"cell": {"a": 7.899, "b": 8.155, "c": 11.198, "alpha": 104.43, "beta": 92.49, "gamma": 122.3}, "sites": [["C", "2i", -0.0038, 0.2098, 0.3587], ["C", "2i", 0.0516, 0.5308, 0.6621], ["C", "2i", 0.0752, 0.4013, 0.3437], ["C", "2i", 0.2036, 0.9099, 0.6266], ["C", "2i", 0.1711, 0.8961, 0.143], ["C", "2i", 0.2045, 0.0859, 0.2029], ["C", "2i", 0.2123, 0.8537, 0.0242], ["C", "2i", 0.253, 0.651, 0.6493], ["C", "2i", 0.275, 0.2324, 0.1404], ["C", "2i", 0.2792, -0.0022, 0.9619], ["C", "2i", 0.3279, 0.838, 0.6297], ["C", "2i", 0.3076, 0.1849, 0.0189], ["H", "2i", -0.0091, 0.3815, 0.6717], ["H", "2i", 0.1128, 0.7816, 0.19], ["H", "2i", 0.1896, 0.7071, 0.9811], ["H", "2i", 0.2595, 0.057, 0.6149], ["H", "2i", 0.3493, 0.5943, 0.6519], ["H", "2i", 0.3113, -0.0337, 0.869], ["H", "2i", 0.3574, 0.2957, 0.9689], ["H", "2i", 0.3904, 0.5529, 0.4078], ["H", "2i", 0.4835, 0.9288, 0.6171], ["O", "2i", 0.0388, 0.9186, 0.3722], ["O", "2i", 0.2305, 0.5148, 0.1133], ["O", "2i", 0.3464, 0.2763, 0.4484], ["O", "2i", 0.4318, 0.3815, 0.7746], ["N", "2i", 0.2851, 0.5276, 0.3368], ["S", "2i", 0.1543, 0.1188, 0.3585], ["S", "2i", 0.3479, 0.4907, 0.2003]], "relaxed_in": "r²SCAN+rVV10", "starting_structure": "a measured one from the Crystallography Open Database"}, "ground_state": {"method": "r²SCAN+rVV10", "program": "dft", "energy_above_hull_meV_per_atom": 294, "magnetic_order": "none"}, "notes_on_the_results": {"notes": ["Every transition is moved up by 0.76 eV, which makes the least direct gap 4.64 eV, as in HSE06. The band gap in HSE06 is 4.56 eV, and without phonons nothing is absorbed between the two.", "The transition across r²SCAN+rVV10's least direct gap, at a point near k = (0.15, −0.46, 0.04), is weak: its Kane energy 2|p|²/m is 0.05 eV, as a mean over polarisations. The first transition at that point whose mean Kane energy is 1 eV or more lies 0.18 eV higher.", "Some polarisation reaches 1 per μm at 4.67 eV, and at 4.79 eV all of them do, a spread of 0.12 eV. The first polarisation lies at 29° from b and the last at 34° from c, 80° apart.", "Up to 12 eV, the mean ε₂, smoothed by 0.1 eV, has peaks of 4.3 at 5.0 eV, 5.7 at 5.9 eV and 0.95 at 6.9 eV.", "The remaining notes are on the crystal's structure and ground state.", "Its volume ends 5% smaller than in the measured structure from which it began. The calculation leaves out thermal and zero-point expansion."]}, "run_times": {"this_property": ["HSE06 single point with band energies (56 atoms, 12 k-points, bands at 8 k-points): 49 s on 16 vCPUs (Intel Xeon).", "r²SCAN+rVV10 single point with independent-particle optics (56 atoms, 32 k-points, 16-point k-mesh for the optics, 236 bands, k·p interpolation between the k-points): 63 s on 16 vCPUs (Intel Xeon).", "r²SCAN+rVV10 single point with independent-particle optics (56 atoms, 32 k-points, 1 k-point for the optics, 86 empty bands): 52 s on 16 vCPUs (Intel Xeon).", "Together these used 44 vCPU-minutes."]}}